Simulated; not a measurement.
{"formula": "SrPdGa3", "space_group": "Cmcm", "property": "Bader charges", "method": {"name": "r²SCAN, with Bader's analysis of the density", "program": "our DFT code", "known_error": "In our tests on over 100 crystals, our DFT code's and VASP's mean charges of an element differed by 0.01 e in the median, and by about 0.3 e at most, in perchlorates, where our DFT code's match a calculation with all the electrons."}, "notes": ["Sites are numbered by element in the order of the structure's list, and are given only where an element's atoms differ by 0.05 e or more.", "A Bader charge is not an oxidation state: in a salt it's usually smaller, and in an alloy it also counts how the atoms share the space.", "Our own script averages the atoms' charges, and gives any maximum of the density on a bond between two like atoms of a non-metal or metalloid to those atoms.", "Electrons between the atoms, as in an electride, count as an atom's unless the density has a maximum there."], "values": {"mean_charges_e": {"Sr": 1.38, "Pd": -0.92, "Ga": -0.15}, "charges_of_unlike_sites_e": {"Ga1": -0.36, "Ga2": -0.04}, "mean_basin_volumes_Å3": {"Sr": 18.5, "Pd": 23.5, "Ga": 19.6}}, "structure": {"cell": {"a": 6.437, "b": 10.433, "c": 6}, "sites": [["Sr", "4c", 0, 0.2356, 0.25], ["Pd", "4c", 0, 0.901, 0.25], ["Ga", "4c", 0, 0.6595, 0.25], ["Ga", "8e", 0.2799, 0, 0]], "relaxed_in": "r²SCAN", "starting_structure": "a calculated one from the Materials Project"}, "ground_state": {"method": "r²SCAN", "program": "our DFT code", "energy_above_hull_meV_per_atom": 0, "magnetic_order": "none"}, "run_times": {"this_property": ["Our DFT code, r²SCAN single point with Bader charges (10 atoms, 448 k-points): 21 s on 4 vCPUs (AMD EPYC)."]}}